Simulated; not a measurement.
{"formula": "V12RuGa3", "space_group": "Pmmm", "property": "electric field gradients and quadrupole couplings", "method": {"name": "r²SCAN", "program": "dft", "known_error": "In our tests on 74 crystals, none a known magnet or with a U, 83 quadrupole couplings lay typically 10% from the measured ones, but small ones can be far off, and in four salts with nearly degenerate d orbitals Fe's Mössbauer splittings were mostly 1.6 to 3 times too large."}, "notes": ["The gradients are for atoms at rest. Vzz is the tensor's principal value of largest size. A coupling is the size of eQVzz/h, for the isotope's tabulated quadrupole moment Q (Stone, IAEA, INDC(NDS)-0833, 2021). A site's number counts its element's sites in the structure's order.", "The gradients are those of the magnetic state, whose order, uneven filling of the orbitals or slight distortion can give a site a gradient or an asymmetry that the structure's symmetry forbids. Where it makes a site's atoms differ, the largest is given. An NQR line leaves out the hyperfine field of that order, which would split it."], "caution": "Some of these results are doubtful; see the notes after them.", "structure": {"cell": {"a": 4.736, "b": 4.762, "c": 9.508}, "sites": [["V", "2i", 0.2534, 0, 0], ["V", "2j", 0.2499, 0, 0.5], ["V", "2r", 0, 0.5, 0.119], ["V", "2r", 0, 0.5, 0.3696], ["V", "4v", 0.5, 0.2553, 0.2474], ["Ru", "1f", 0.5, 0.5, 0], ["Ga", "1h", 0.5, 0.5, 0.5], ["Ga", "2q", 0, 0, 0.2501]], "relaxed_in": "r²SCAN", "starting_structure": "a calculated one from the Alexandria database"}, "values": {"sites": {"V1": {"Vzz_1e21_V_per_m2": -3.15, "asymmetry": 0.02, "isotope": "51V", "quadrupole_coupling_size_MHz": 3.96, "highest_NQR_line_MHz": 0.849}, "V2": {"Vzz_1e21_V_per_m2": 3.93, "asymmetry": 0.01, "isotope": "51V", "quadrupole_coupling_size_MHz": 4.94, "highest_NQR_line_MHz": 1.06}, "V3": {"Vzz_1e21_V_per_m2": 4.23, "asymmetry": 0.97, "isotope": "51V", "quadrupole_coupling_size_MHz": 5.31, "highest_NQR_line_MHz": 1.02}, "V4": {"Vzz_1e21_V_per_m2": -0.91, "asymmetry": 0.53, "isotope": "51V", "quadrupole_coupling_size_MHz": 1.14, "highest_NQR_line_MHz": 0.238}, "V5": {"Vzz_1e21_V_per_m2": 2.51, "asymmetry": 0.71, "isotope": "51V", "quadrupole_coupling_size_MHz": 3.16, "highest_NQR_line_MHz": 0.64}, "Ru": {"Vzz_1e21_V_per_m2": -1.78, "asymmetry": 0.25, "isotope": "101Ru", "quadrupole_coupling_size_MHz": 19.8, "highest_NQR_line_MHz": 5.86}, "Ga1": {"Vzz_1e21_V_per_m2": 0.11, "asymmetry": 0.1, "Vzz_axis": "along a", "isotope": "69Ga", "quadrupole_coupling_size_MHz": 0.435, "highest_NQR_line_MHz": 0.218}, "Ga2": {"Vzz_1e21_V_per_m2": -0.07, "asymmetry": 0.6, "Vzz_axis": "along a", "isotope": "69Ga", "quadrupole_coupling_size_MHz": 0.295, "highest_NQR_line_MHz": 0.156}}}, "ground_state": {"method": "r²SCAN", "program": "dft", "energy_above_hull_meV_per_atom": 32, "magnetic_order": "antiferromagnetic"}, "notes_on_the_results": {"notes": ["At Ga1, a coarser mesh of k-points changes the gradient by 10%.", "At Ga2, a coarser mesh of k-points changes the gradient by 10%.", "By Löwdin's projections, Ga1's p orbital along the axis of Vzz holds 0.98 electrons, and the two across it 0.97 each on average; Ga2's p orbital along the axis of Vzz holds 0.98 electrons, and the two across it 0.97 each on average. These counts move charge from anions to cations, so they compare only between sites with like neighbours, and to about 0.03 electron. In our tests an imbalance of under 0.2 electron followed the gradient poorly.", "At V1, V2, V3, V4, V5 and Ru, a coarser mesh of k-points may change the gradient by up to a quarter, or by 0.04 × 10²¹ V/m² where it is small.", "Where the asymmetry is near 1, Vzz's sign and axis say little.", "The remaining notes are on the crystal's structure and ground state.", "DFT often gives a metal weak moments that the real one lacks, so this one's may not be real."]}, "run_times": {"this_property": ["r²SCAN single point with electric field gradients, 2 runs (16 atoms, spin-polarised): 3.5 min (448 k-points) and 5.4 min (900 k-points) on 16 vCPUs (AMD EPYC).", "r²SCAN single point (16 atoms, 448 k-points, spin-polarised): 3.5 min on 16 vCPUs (AMD EPYC).", "Together these used 3.3 vCPU-hours."]}}